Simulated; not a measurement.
{"step": "O–H → H on another O, sought towards the channel's middle, in a cell of charge +1", "site": "one of the stack's own O atoms", "place": "6.3 Å into the amorphous InGaZnO₄ from interface 2, amorphous InGaZnO₄ over amorphous SiO₂", "stack": "amorphous SiO₂ on amorphous InGaZnO₄", "series": ["a proton's hop in amorphous InGaZnO₄, towards the channel's middle, in a stack of amorphous SiO₂ on amorphous InGaZnO₄, by its depth at interface 2, amorphous InGaZnO₄ over amorphous SiO₂"], "model": "The clean cell has 245 atoms and is 11.0 × 11.0 Å in the plane. It repeats 14 Å of amorphous InGaZnO₄ and 12 Å of amorphous SiO₂, with no vacuum. The periodic stack has 14 Å of amorphous InGaZnO₄ and 12 Å of amorphous SiO₂, with two abrupt interfaces and no hydrogen. Both glasses were melted and quenched together, with walls to keep their cations from mixing, on the learned potential NEP89, and then annealed on the learned potential PET-MAD, while a restraint kept the layers from polarising along the normal. This one was chosen from 8 that r²SCAN relaxed, by their energies, gaps, built-in fields and odd coordinations. r²SCAN aged it by keeping whichever of 644 local disturbances lowered it, and relaxed its atoms and its period at a fixed area. The disorder of so small a cell leaves a built-in field of about 0.6 V/nm in the amorphous SiO₂, in r²SCAN. It is one model of many possible local structures.", "method": "Plane-wave PAW DFT in our DFT code, with waves that fade out about a cutoff of 510 eV and end at 561, the one k-point (¼, ¼, ¼) and 0.01 eV of Gaussian smearing. A model of springs sketched routes for this step, with its possible partners and the sides from which they meet. A learned potential followed those, and proposed 4 routes. The meta-GGA r²SCAN took a single point at each one's top, and relaxed the ends of the lowest 2, with all atoms free in a fixed lattice. It ran a climbing-image nudged elastic band of five inner images on 1 of them. The screened hybrid HSE06 then relaxed that route's ends and band again. The values in the double range-separated hybrid HISS are single points on HSE06's structures. A charge's periodic images are removed by this study's own solution of Komsa and Pasquarello's model for layered dielectrics. A band edge is the bulk's in the same functional, lined up by the potential in its layer. Every functional's start, top and end were solved with a search for lower electronic states. This is one step at one site of one model, and another mechanism can be lower. The energies have no vibrations, tunnelling or temperature.", "known_errors": "Against 10 measured activation energies of H₂'s reaction with dangling bonds and of the H's loss, with zero-point terms, HSE06 was 0.35 eV off on average (16% of their size). That missed our marks, but beat predicting no change between like cases. The others' mean misses were: HISS 0.36 eV (17%), r²SCAN 0.39 eV (18%). At the Si and Ge of a channel, its barriers counted from H₂ in the gas were on average 0.33 eV too low (21%), and its energies to free an H atom 0.48 eV too high (18%). Some of the measured barriers count from H₂ dissolved in the oxide, which could move that first error by 0.1 eV (6%) either way. Those are all in Si, SiGe, SiC or SiO₂, and no other material's, passivant's or step's energy was checked. In 162 cases drawn at random, a wider search from another seed found a top over 0.1 eV lower in r²SCAN for 11, by up to 1.05 eV (65% of its barrier). In 124 cases, VASP's r²SCAN barrier on the same structures differed by 0.01 eV on average (0.9%).", "notes": ["In r²SCAN the end lies under 0.03 eV below the top, and so is hardly a minimum."], "conventions": "The reaction energy is the end's less the start's. Each is this route's own local minimum, with the reactants or the products side by side, and their lowest form can lie well under it. Atoms keep their numbers in the clean stack, but for added ones and the site's own H, which follow those, and z runs across the layers. Each near atom is given in one periodic image, so a bond may cross the cell's edge. An IAO charge is an atom's charge in our DFT code's intrinsic atomic orbitals. This thin cell's gap is wider than the bulk's, so it can hold a carrier on atoms that it would leave in a thick layer.", "bonds_in_HSE06": {"broken": ["Ga17–O114", "O192–H246"], "formed": ["O78–H246"]}, "barrier_eV": {"HSE06": 0.1, "HISS": 0.1, "r²SCAN": 0.12}, "reverse_barrier_eV": {"HSE06": 0.05, "HISS": 0.08, "r²SCAN": 0.03}, "reaction_energy_eV": {"HSE06": 0.05, "HISS": 0.02, "r²SCAN": 0.09}, "agreement_of_the_functionals": {"spread_of_the_barrier": "0.02 eV, or 20% of HSE06's barrier", "all_give_the_reaction_energy_one_sign": true}, "paths": {"HSE06": {"distance_along_it_angstrom": [0.0, 0.24, 0.46, 0.69, 0.94, 1.12, 1.26], "uncorrected_energy_eV": [0.0, 0.0, 0.01, 0.03, 0.11, 0.08, 0.07], "lengths_angstrom": {"Ga17–O114": [2.22, 2.4, 2.54, 2.67, 2.71, 2.73, 2.76], "O78–H246": [1.69, 1.64, 1.6, 1.48, 1.19, 1.06, 1.03], "O192–H246": [0.99, 1.0, 1.01, 1.03, 1.23, 1.43, 1.49]}}, "r²SCAN": {"distance_along_it_angstrom": [0.0, 0.27, 0.51, 0.76, 1.01, 1.16, 1.3], "uncorrected_energy_eV": [0.0, 0.01, 0.02, 0.05, 0.14, 0.12, 0.12], "lengths_angstrom": {"Ga17–O114": [2.16, 2.27, 2.45, 2.61, 2.66, 2.68, 2.71], "O78–H246": [1.72, 1.67, 1.61, 1.48, 1.18, 1.07, 1.05], "O192–H246": [1.0, 1.0, 1.02, 1.05, 1.25, 1.42, 1.46]}}}, "hydrogen's_vibrations_in_r²SCAN": {"moving_atoms_with_all_others_held": ["H246"], "harmonic_modes_per_cm": {"start": [1018, 1163, 2967], "top": ["179i", 1366, 1477], "end": [1184, 1361, 2084]}, "zero_point_energy_to_add_eV": {"barrier": {"H": -0.143, "D": -0.101}, "reverse_barrier": {"H": -0.111, "D": -0.078}, "reaction_energy": {"H": -0.032, "D": -0.023}}}, "electrons_in_HSE06": {"gap of amorphous InGaZnO₄, eV": 2.62, "start": {"iao_charges": {"H246": 0.35, "O78": -1.15, "O192": -0.9}}, "top": {"iao_charges": {"H246": 0.34, "O78": -1.05, "O192": -0.96}}, "end": {"iao_charges": {"H246": 0.34, "O78": -1.0, "O192": -1.01}}}, "ends_in_HSE06": {"start": [{"atom": "H246", "bonds_angstrom": {"O192": 0.995}}, {"atom": "O78", "bonds_angstrom": {"Zn48": 1.9, "Zn58": 1.954, "In31": 2.159}, "bond_angles_degrees": [96.1, 113.4, 150.5]}, {"atom": "O192", "bonds_angstrom": {"H246": 0.995, "Zn46": 1.989, "In33": 2.204, "In27": 2.367}, "bond_angles_degrees": [94.7, 99.7, 103.3, 103.3, 124.6, 126.9]}], "end": [{"atom": "H246", "bonds_angstrom": {"O78": 1.033}}, {"atom": "O78", "bonds_angstrom": {"H246": 1.033, "Zn48": 1.958, "Zn58": 2.009, "In31": 2.3}, "bond_angles_degrees": [90.2, 90.4, 96.8, 101.8, 116.6, 149.2]}, {"atom": "O192", "bonds_angstrom": {"Zn46": 1.915, "In33": 2.123, "In27": 2.185}, "bond_angles_degrees": [98.1, 124.4, 126.7]}]}, "near_atoms_in_HSE06_angstrom": {"start": {"H246": [-0.07, 0.18, -0.19], "O78": [0.48, -0.79, 1.08], "O192": [-0.49, 0.72, -0.91], "Zn58": [-0.43, 0.59, 2.13], "Zn48": [-0.68, -2.18, 0.51], "Zn46": [0.26, 2.54, -0.63], "In33": [-0.03, -0.57, -2.64], "O125": [-0.28, -2.23, -1.41], "O111": [2.03, -0.57, -1.74], "O221": [-2.14, 1.11, 1.29], "In31": [2.26, -1.58, 0.16], "In27": [-2.77, 0.09, -0.8], "O73": [0.92, 2.17, 1.63], "O231": [-2.59, -1.54, 0.44], "O234": [3.11, 0.1, 1.1], "O232": [-2.11, -0.27, -2.91], "O70": [-0.24, -1.78, 3.64], "O114": [1.92, -3.38, 1.18], "O89": [-3.31, 2.05, -1.48], "Zn50": [1.37, -2.61, 2.96], "O227": [-0.24, 3.36, -2.59], "Ga17": [2.27, -4.61, -0.64]}, "top, those over 0.1 Å from the start": {"H246": [0.0, 0.0, 0.0], "O78": [0.39, -0.66, 0.91], "Zn46": [0.23, 2.44, -0.61], "O70": [-0.25, -1.64, 3.58], "O114": [1.82, -3.24, 1.33], "Zn50": [1.39, -2.55, 3.1], "Ga17": [2.31, -4.75, -0.87]}, "end, those over 0.1 Å from the start": {"H246": [0.1, -0.1, 0.14], "O78": [0.4, -0.67, 0.95], "Zn58": [-0.5, 0.63, 2.2], "Zn48": [-0.61, -2.28, 0.48], "Zn46": [0.21, 2.43, -0.63], "O125": [-0.19, -2.28, -1.42], "In27": [-2.65, 0.14, -0.77], "O70": [-0.25, -1.62, 3.58], "O114": [1.79, -3.23, 1.33], "Zn50": [1.39, -2.54, 3.12], "Ga17": [2.3, -4.77, -0.9]}}, "run_times": ["r²SCAN relaxation in our DFT code (245 atoms): 102 s on 16 vCPUs (AMD EPYC).", "r²SCAN single point with a search for lower states in our DFT code, 4 runs (245 to 246 atoms): 125 to 210 s each on 16 vCPUs (AMD EPYC, Intel Xeon).", "sketches of the reaction's routes from a model of springs: 6 s on 2 vCPUs (AMD EPYC).", "searches for saddles and their ends with a learned potential, and not DFT (246 atoms): 44 s on one shared H100.", "r²SCAN single point in our DFT code, 4 runs (246 atoms): 33 to 51 s each on 16 vCPUs (AMD EPYC).", "r²SCAN relaxation of a reaction's end in our DFT code, 4 runs (246 atoms): 77 to 136 s each on 16 vCPUs (AMD EPYC).", "r²SCAN elastic band in our DFT code (246 atoms): 800 s on 16 vCPUs (Intel Xeon).", "HSE06 relaxation in our DFT code (245 atoms): 22 s on one H200.", "HSE06 single point with a search for lower states in our DFT code, 4 runs (245 to 246 atoms): 34 to 40 s each on one H200.", "HSE06 relaxation of a reaction's end in our DFT code (246 atoms): 16 s on one H100.", "HSE06 relaxation of a reaction's end in our DFT code (246 atoms): 24 s on one H200.", "HSE06 elastic band in our DFT code (246 atoms): 71 s on one H200.", "HISS single point with a search for lower states in our DFT code, 4 runs (245 to 246 atoms): 55 to 69 s each on one H200.", "r²SCAN displacements of hydrogen in our DFT code, 3 runs (246 atoms): 138 to 195 s each on 16 vCPUs (AMD EPYC, Intel Xeon)."]}